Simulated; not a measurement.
{"formula": "Ta3Ga7", "space_group": "C2/m", "property": "plasma frequency and Fermi velocity", "method": {"name": "r²SCAN", "program": "The DFT code and BoltzTraP2 26.3.1", "known_error": "In our tests on 28 metals, its plasma frequencies missed the measured ones by 13% in the median and were mostly too high, most of all in the magnets Fe and FeSn, at 1.7 and 2.6 times the measured."}, "notes": ["BoltzTraP2 interpolated the bands from 7641 irreducible k-points. The sums over the Fermi surface are at 300 K, without spin–orbit coupling. The plasma frequency is Drude's, unscreened. All electrons are taken to have one mean free path λ, which isn't calculated. Correlations that make electrons heavier are left out."], "values": {"plasma_frequency_eV": 3.19, "rms_fermi_velocity_1e5_m_per_s": 4.43, "resistivity_times_mean_free_path_1e-16_ohm_m2": 23.7, "lowest_plasma_frequency_eV": 2.85, "highest_plasma_frequency_eV": 3.62, "resistivity_times_mean_free_path_along_best_axis_1e-16_ohm_m2": 19.7, "resistivity_times_mean_free_path_along_worst_axis_1e-16_ohm_m2": 27.8}, "structure": {"cell": {"a": 14.435, "b": 3.791, "c": 5.817, "beta": 96.85}, "sites": [["Ta", "2a", 0, 0, 0], ["Ta", "4i", 0.1899, 0, 0.6149], ["Ga", "2c", 0, 0, 0.5], ["Ga", "4i", 0.205, 0, 0.1048], ["Ga", "4i", 0.392, 0, 0.7016], ["Ga", "4i", 0.4083, 0, 0.2053]], "relaxed_in": "r²SCAN", "starting_structure": "a calculated one from the Alexandria database"}, "ground_state": {"method": "r²SCAN", "program": "dft", "energy_above_hull_meV_per_atom": 112, "magnetic_order": "none"}, "notes_on_the_results": {"notes": ["The plasma frequency is 3.62 eV at 12° from a, 3.06 along b and 2.85 at 12° from the normal to the ab plane, with a root mean square of 3.19. On their own k-mesh, these sums have 0.31 states per eV and atom at the Fermi level.", "The resistivity times λ is 19.7 × 10⁻¹⁶ Ω m² at 10° from a, 25.2 along b and 27.8 at 10° from the normal to the ab plane, with a harmonic mean of 23.7."]}, "run_times": {"this_property": ["r²SCAN single point with band energies, 13 runs (10 atoms, 288 k-points): from 11 s (bands at 153 k-points) to 55 s (bands at 1,910 k-points) on 16 vCPUs, summing to 6.3 min.", "BoltzTraP2, band interpolation and Boltzmann transport, 4 runs (10 atoms, 6 bands): from 6 s (153 irreducible k-points) to 48 s (2,731 irreducible k-points) on 4 vCPUs (AMD EPYC), summing to 71 s.", "BoltzTraP2, band interpolation and Boltzmann transport (10 atoms, 6 bands, 7,641 irreducible k-points): 2.7 min on 32 vCPUs (AMD EPYC).", "Together these used 3.2 vCPU-hours."]}}